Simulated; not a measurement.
{"formula": "Mg2Pd4AuTe", "space_group": "R-3m", "property": "Mössbauer parameters", "of": {"nucleus": "197Au"}, "method": {"name": "r²SCAN", "program": "dft", "known_error": "Those of linear gold(I) were 11 to 38% too small, and those of square-planar gold(III) up to 1.9 mm/s off, most of all where the measured one is near zero."}, "notes": ["Spin–orbit coupling is left out, which can move the gradients at and beside Au and Te. In our tests it moved some heavy elements' by next to nothing, and Bi's in Bi₂Se₃ by over half."], "structure": {"cell": {"a": 4.553, "c": 22.343}, "sites": [["Mg", "6c", 0, 0, 0.2582], ["Pd", "6c", 0, 0, 0.128], ["Pd", "6c", 0, 0, 0.3771], ["Au", "3a", 0, 0, 0], ["Te", "3b", 0, 0, 0.5]], "relaxed_in": "r²SCAN", "starting_structure": "a calculated one from the Alexandria database"}, "values": {"sites": {"Au": {"isomer_shift_mm_per_s": null, "quadrupole_splitting_mm_per_s": 0.24, "Vzz_1e21_V_per_m2": 2.28, "asymmetry": 0, "Vzz_axis": "along c (towards a neighbouring Pd)"}}}, "ground_state": {"method": "r²SCAN", "program": "dft", "energy_above_hull_meV_per_atom": 89, "magnetic_order": "none"}, "notes_on_the_results": {"notes": ["The parameters are for atoms at rest. Velocities are for the γ ray of 77.3 keV. The splitting has the sign of eQVzz, for the ground level's tabulated quadrupole moment Q of +547 mb (Stone, IAEA, INDC(NDS)-0833, 2021).", "At Au the isomer shift comes out as +1.15 mm/s.", "By Löwdin's projections in the DFT code, Au's d orbitals hold 9.79 electrons, and dxy + dx²−y² − (dxz + dyz)/2 − dz² is −0.01, with z along the axis of Vzz. These counts move charge from anions to cations, so they compare only between sites with like neighbours, and to about 0.03 electron. A positive imbalance makes Vzz more positive, but uneven p orbitals, which aren't counted, often outweigh it.", "The isomer shift is against a source in Pt, from the density at the nucleus by a straight line that is fitted to the measured shifts of 12 sites. It misses those by nearly a fifth of their range, so the shift isn't given as a value."]}, "run_times": {"this_property": ["r²SCAN single point with electric field gradients (8 atoms, 2,916 k-points): 54 s on 4 vCPUs (Intel Xeon).", "r²SCAN single point with electric field gradients on a coarser k-mesh as a check (8 atoms, 1,372 k-points): 30 s on 4 vCPUs (Intel Xeon).", "r²SCAN single point (8 atoms, 864 k-points): 27 s on 4 vCPUs (AMD EPYC).", "Together these used 7.4 vCPU-minutes."]}}